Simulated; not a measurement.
{"formula": "SrTiF5", "space_group": "C2/c", "property": "magnetic ground state among collinear orders", "method": {"name": "r²SCAN+U (U = 1.4 eV on Ti)", "program": "dft", "known_error": "On oxides and halides with a U in our tests, it told rightly whether a magnet has a net moment or is an antiferromagnet in 158 of 184, missed measured ordered moments by 0.3 μB on average, and gave an order to 10 of 11 that really have none. Its competing phases and elements may have used any of our builds. Put on one zero, their energies agreed within 0.13 meV per atom in nine of ten, but about one magnetic run in fifty ended in another state."}, "notes": ["The moments are spins alone, and a site's is that within a sphere whose radius is about 0.4 of its atom's shortest bond.", "In our tests on five chlorides and bromides, the gap in r²SCAN with a U was up to 1.5 eV too narrow. We have tested no fluoride, whose gap may be several eV too narrow.", "A U can give moments to a compound with one d electron that really has none, as it does the metal SrVO₃, and VO₂, whose ions really pair."], "caution": "Some of these results are doubtful; see the notes after them.", "structure": {"cell": {"a": 6.808, "b": 7.237, "c": 7.594, "beta": 96.72}, "sites": [["Sr", "4e", 0, 0.485, 0.25], ["Ti", "4a", 0, 0, 0], ["F", "4e", 0, 0.1229, 0.25], ["F", "8f", 0.1125, 0.2128, 0.6177], ["F", "8f", 0.2172, 0.4321, 0.0176]], "relaxed_in": "r²SCAN+U (U = 1.4 eV on Ti)", "starting_structure": "a calculated one from the Alexandria database"}, "values": {"magnetic_order": "antiferromagnetic", "kind_of_order_is_decided_in_this_method": false, "net_moment_μB_per_formula_unit": 0.0, "site_moments_μB": {"Ti": [0.7, -0.7]}, "list_of_orders": [{"order": "spins opposed in all of the Ti–Ti pairs at 3.80 Å and all at 4.97 Å", "energy_meV_per_magnetic_atom": -0.2}, {"order": "the ground state's order (spins opposed in all of the Ti–Ti pairs at 3.80 Å and none at 4.97 Å)", "energy_meV_per_magnetic_atom": -0.2}, {"order": "spins opposed in all of the Ti–Ti pairs at 3.80 Å and half at 4.97 Å", "energy_meV_per_magnetic_atom": -0.2}, {"order": "spins opposed in half of the Ti–Ti pairs at 3.80 Å and all at 4.97 Å", "energy_meV_per_magnetic_atom": -0.1}, {"order": "parallel spins", "energy_meV_per_magnetic_atom": 0}]}, "ground_state": {"method": "r²SCAN+U", "program": "dft", "energy_above_hull_meV_per_atom": 31}, "notes_on_the_results": {"notes": ["By their coarse meshes of k-points, the list's energies can be several meV off.", "The lowest orders that were compared lie within 1 meV per magnetic atom of each other, so in this method the crystal would order only below about 10 K, if at all, unless other pairs of spins couple more strongly.", "In a separate calculation of its elastic constants at 0 K, a strain lowered the structure's energy, so it came out mechanically unstable. These values are for it undistorted.", "Another structure of this formula, one from the Materials Project in space group P2_1/c, lies 26 meV per atom below the crystal.", "The magnetic order is undecided, since the lowest states are too close to rank with confidence. One of them has a net moment of 1.0 μB per formula unit, and the values are for another. Spins are opposed in all of the Ti–Ti pairs at 3.80 Å and in none at 4.97 Å. The spins form alternating (001) layers, 3.8 Å apart.", "This is the lowest state found from nine collinear starts. The list's distances and energies, per Ti, are from rougher runs with fewer k-points, on the structure relaxed from parallel spins. With the full k-points, and relaxed only where that promised a gain, this state lies 0.2 meV per Ti below parallel spins. Relaxing this order promised next to no gain, so its structure is the one to which the parallel start relaxed. The gap depends on the order: in r²SCAN+U and on the same k-points, another state, with a net moment of 1.0 μB per formula unit, has a gap that is 0.13 eV narrower. The list leaves out further states, from −0.1 up.", "The electrons with a U may settle in several states, and this is the lowest that a search found in this cell."]}}